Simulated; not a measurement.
{"material": "amorphous Si₈₃Zr₁₇ oxynitride with 75% N", "family": "silicate glasses and oxynitrides", "design": {"base": "Si", "second": "Zr", "second_percent": 17, "third": null, "third_percent": 0, "fourth": null, "fourth_percent": 0, "nitrogen": 75}, "nominal_atomic_percent": {"N": 44.44, "O": 14.81, "Si": 33.81, "Zr": 6.93}, "method": "One cell of this glass, which learned potentials quenched from the melt and DFT then relaxed. One cell's values scatter about the glass's. Springs kept the hot anions from pairing. So fast a quench leaves more disorder than a real glass has, and the composition may really crystallise or unmix. VASP then calculated the cells in r²SCAN+rVV10 at one k-point, without spin. A cell counts as relaxed if no force is over 0.15 eV/Å. A learned potential proposes how the ions follow a strain or a field, and directions in which it slides are pinned. That can leave one cell's modulus a fifth too high. The moduli are Voigt's averages, an upper bound. Neighbours are counted within 1.32 times the cation's usual distance to its three nearest anions, and their means are over the cations. The mean bond length averages each kind of bond's median. The formation energy is from the elements' crystals and molecules, whose runs had their own cutoff and k-meshes, with no correction. The electrons' responses are plain r²SCAN's. The spectrum is of independent electrons on a finer mesh, with the empty bands raised by HSE06's shift. Tauc's line is fitted where α is 30,000 to 200,000 per cm, and no gap is given where it ends well below the cells' lowest transitions. The index is at 633 nm, from ε∞ in a finite field, with that spectrum's dispersion.", "check_against_measurements": {"summary": "Against measurements on dense films and bulk glasses of oxides and oxynitrides, this method's mean error, and its root-mean-square error in a change, were: density 1% low and 5% (45 cases); Young's modulus 18% low and 21% (29 cases); index 1% high and 3% (34 cases); dielectric constant κ 3% low and 37% (76 cases); Tauc gap 13% low and 23% (31 cases, and 1 with no value). Over amorphous materials of all sorts, they were 1% high and 2% for 50 bond lengths, and 1% high and 13% for 53 coordination numbers. No formation energy or thermal conductivity was compared.", "properties": {"density": {"bar": "met", "least_change_taken_as_resolved": "12%"}, "Young's modulus": {"bar": "missed, with an error in a change of 21% (23% among films), against a bar of 11% and 64% for predicting no change", "least_change_taken_as_resolved": "26%"}, "refractive index": {"bar": "missed, with an error in a change of 4.1% among films, against a bar of 3.5% and 19% for predicting no change", "least_change_taken_as_resolved": "7%"}, "dielectric constant κ": {"bar": "missed, with an error in a change of 37% (45% among films), against a bar of 15% and 90% for predicting no change", "least_change_taken_as_resolved": "45%"}, "Tauc gap": {"bar": "missed, with an error in a change of 23%, against a bar of 9% and 39% for predicting no change", "least_change_taken_as_resolved": "26%"}, "mean bond length": {"bar": "missed, with an error in a change of 2.7% among films, against a bar of 2% and 22% for predicting no change", "least_change_taken_as_resolved": "4%"}, "mean coordination number": {"bar": "missed, with an error in a change of 13% (15% among films), against a bar of 10% and 69% for predicting no change", "least_change_taken_as_resolved": "17%"}}}, "atoms_in_the_cell": {"N": 46, "O": 15, "Si": 35, "Zr": 7}, "density_g_per_cm3": 3.591, "youngs_modulus_gpa": 225.816, "mean_coordination": 4.452, "mean_bond_length_angstrom": 1.836, "formation_energy_ev_per_atom": -1.592, "bulk_modulus_gpa": 161.076, "shear_modulus_gpa": 89.16, "failures": [], "structure_from_the_learned_potential": {"cubic_cell_side_angstrom": 10.507, "positions_angstrom": {"N": [[9.525, 3.77, 3.823], [5.97, 9.947, 2.861], [9.856, 1.195, 3.989], [6.983, 2.754, 9.656], [9.119, 10.351, 9.919], [3.326, 6.183, 2.098], [8.333, 0.39, 1.967], [10.197, 2.19, 0.603], [3.521, 3.64, 1.233], [7.932, 4.503, 7.664], [4.287, 1.647, 8.701], [9.765, 4.233, 9.564], [8.775, 8.932, 3.657], [2.716, 10.416, 7.273], [0.978, 4.728, 1.857], [7.489, 5.193, 0.173], [6.898, 0.813, 4.976], [4.665, 1.465, 0.889], [2.615, 5.805, 10.119], [10.241, 8.055, 5.809], [1.935, 3.267, 9.282], [4.735, 5.861, 4.888], [2.437, 10.46, 10.069], [8.306, 6.289, 5.357], [0.219, 1.578, 8.328], [1.123, 2.728, 5.714], [0.353, 10.053, 1.674], [3.656, 2.674, 5.973], [10.015, 6.842, 0.098], [4.957, 6.934, 9.907], [2.455, 1.726, 3.332], [0.252, 9.245, 8.246], [3.035, 4.164, 3.852], [3.129, 9.98, 2.322], [7.29, 8.091, 1.064], [6.421, 2.379, 7.066], [7.134, 3.951, 4.881], [6.269, 6.513, 7.502], [1.199, 9.752, 4.3], [4.637, 8.342, 6.59], [5.208, 2.236, 3.297], [0.837, 6.345, 8.013], [4.387, 7.96, 3.798], [4.064, 0.017, 4.838], [8.996, 6.954, 8.121], [4.812, 4.224, 9.192]], "O": [[6.821, 8.543, 8.897], [5.751, 10.28, 7.177], [5.905, 5.868, 2.292], [7.484, 8.523, 6.213], [8.966, 2.51, 6.085], [2.642, 8.123, 8.675], [4.708, 8.202, 1.243], [0.712, 7.264, 3.466], [3.643, 5.956, 7.644], [8.393, 5.805, 2.668], [2.24, 8.11, 0.73], [2.382, 7.499, 5.56], [7.65, 3.168, 1.938], [5.104, 9.826, 9.956], [8.368, 0.268, 7.378]], "Si": [[6.214, 8.283, 7.26], [10.224, 10.168, 3.391], [3.617, 6.962, 0.552], [4.118, 0.626, 10.029], [9.713, 0.25, 8.356], [7.849, 6.089, 7.072], [7.978, 4.145, 9.392], [2.611, 4.627, 2.327], [4.54, 9.093, 2.608], [8.347, 5.004, 4.207], [1.99, 9.605, 8.574], [1.978, 9.755, 1.072], [2.419, 6.531, 8.548], [2.602, 0.104, 3.837], [0.326, 2.745, 9.563], [6.975, 0.771, 6.66], [10.122, 5.905, 9.171], [7.571, 9.46, 2.436], [1.104, 8.116, 4.78], [5.779, 8.402, 10.313], [10.445, 7.73, 7.433], [7.642, 3.376, 6.43], [3.161, 4.111, 10.043], [4.025, 7.334, 5.374], [8.652, 8.005, 5.131], [5.052, 5.87, 8.545], [3.799, 2.125, 2.207], [2.45, 2.846, 4.709], [7.29, 6.271, 1.465], [4.161, 9.995, 6.498], [9.622, 0.581, 0.859], [5.503, 0.653, 4.05], [10.186, 2.563, 4.949], [5.591, 2.685, 8.572], [4.634, 6.38, 3.25]], "Zr": [[0.924, 6.74, 1.602], [9.597, 3.986, 1.522], [7.967, 1.983, 3.563], [8.738, 8.353, 9.864], [4.943, 3.783, 4.928], [2.342, 2.043, 7.515], [5.962, 3.255, 0.886]]}}, "structure_relaxed_by_dft": {"cubic_cell_side_angstrom": 10.504, "positions_angstrom": {"N": [[9.527, 3.789, 3.835], [5.98, 9.967, 2.827], [9.878, 1.229, 3.977], [6.974, 2.745, 9.668], [9.058, 10.376, 9.916], [3.306, 6.19, 2.096], [8.46, 0.322, 2.05], [10.202, 2.197, 0.604], [3.492, 3.644, 1.226], [7.923, 4.503, 7.672], [4.298, 1.631, 8.678], [9.756, 4.225, 9.566], [8.752, 8.894, 3.675], [2.697, 10.411, 7.25], [0.957, 4.759, 1.847], [7.488, 5.166, 0.197], [6.886, 0.808, 4.97], [4.658, 1.483, 0.88], [2.616, 5.811, 10.112], [10.241, 8.069, 5.828], [1.934, 3.274, 9.261], [4.726, 5.84, 4.891], [2.455, 10.462, 10.049], [8.312, 6.286, 5.381], [0.222, 1.57, 8.334], [1.139, 2.746, 5.723], [0.379, 10.032, 1.623], [3.664, 2.663, 5.968], [9.995, 6.82, 0.124], [4.952, 6.933, 9.897], [2.456, 1.728, 3.323], [0.235, 9.239, 8.286], [3.032, 4.175, 3.846], [3.139, 9.962, 2.317], [7.286, 8.062, 1.073], [6.42, 2.381, 7.064], [7.14, 3.958, 4.883], [6.262, 6.519, 7.509], [1.159, 9.76, 4.257], [4.631, 8.333, 6.587], [5.201, 2.251, 3.286], [0.835, 6.343, 8.022], [4.463, 7.942, 3.795], [4.055, 0.004, 4.815], [8.992, 6.951, 8.143], [4.812, 4.219, 9.185]], "O": [[6.829, 8.537, 8.91], [5.753, 10.256, 7.165], [5.873, 5.801, 2.271], [7.498, 8.513, 6.243], [8.959, 2.511, 6.059], [2.64, 8.127, 8.648], [4.716, 8.18, 1.248], [0.67, 7.251, 3.478], [3.636, 5.95, 7.633], [8.351, 5.79, 2.687], [2.256, 8.111, 0.7], [2.387, 7.534, 5.518], [7.675, 3.106, 1.934], [5.118, 9.824, 9.973], [8.361, 0.271, 7.367]], "Si": [[6.203, 8.296, 7.27], [10.147, 10.192, 3.319], [3.614, 6.961, 0.547], [4.135, 0.633, 10.019], [9.691, 0.262, 8.361], [7.843, 6.096, 7.089], [7.969, 4.127, 9.394], [2.585, 4.629, 2.325], [4.554, 9.086, 2.611], [8.356, 5.015, 4.228], [1.982, 9.609, 8.565], [2.005, 9.755, 1.054], [2.419, 6.532, 8.542], [2.575, 0.1, 3.818], [0.33, 2.746, 9.561], [6.964, 0.769, 6.654], [10.125, 5.897, 9.179], [7.576, 9.432, 2.458], [1.081, 8.14, 4.768], [5.777, 8.39, 10.32], [10.442, 7.73, 7.447], [7.644, 3.381, 6.436], [3.159, 4.114, 10.035], [4.031, 7.328, 5.366], [8.655, 7.997, 5.155], [5.048, 5.869, 8.535], [3.782, 2.138, 2.194], [2.455, 2.853, 4.697], [7.268, 6.255, 1.472], [4.145, 9.982, 6.478], [9.654, 0.58, 0.84], [5.494, 0.663, 4.03], [10.205, 2.585, 4.946], [5.591, 2.68, 8.579], [4.618, 6.352, 3.245]], "Zr": [[0.929, 6.776, 1.61], [9.602, 4.011, 1.505], [7.987, 2.007, 3.608], [8.739, 8.363, 9.866], [4.953, 3.773, 4.936], [2.351, 2.043, 7.506], [5.971, 3.267, 0.913]]}}, "run_times": ["melt and quench on the learned potential PET-MAD-S 1.6 (with VASP's single points, to correct its pressure), 6 runs (96 to 103 atoms): 3,158 to 8,153 s each on 4 vCPUs (AMD EPYC, Intel Xeon).", "r²SCAN+rVV10 relaxation in VASP, 6 runs (96 to 103 atoms): 211 to 403 s each on 16 vCPUs (AMD EPYC, Intel Xeon).", "r²SCAN response to a field in VASP, 4 runs (96 to 103 atoms): 657 to 2,074 s each on 16 vCPUs (AMD EPYC, Intel Xeon).", "r²SCAN+rVV10 force constants in VASP, 4 runs (96 to 103 atoms): 330 to 639 s each on 16 vCPUs (AMD EPYC, Intel Xeon).", "r²SCAN+rVV10 elastic constants in VASP, 6 runs (96 to 103 atoms): 476 to 1,659 s each on 16 vCPUs (AMD EPYC, Intel Xeon).", "HSE06 levels in VASP, 4 runs (96 to 103 atoms): 108 to 629 s each on 16 vCPUs (AMD EPYC, Intel Xeon).", "r²SCAN optical spectrum in VASP, 4 runs (96 to 103 atoms): 365 to 570 s each on 16 vCPUs (AMD EPYC, Intel Xeon)."]}